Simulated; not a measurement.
{"formula": "SrHg4F12", "space_group": "Im-3", "property": "orbital make-up of the electronic states", "method": {"name": "r²SCAN, with Löwdin's projections of the states", "program": "our DFT code", "known_error": "In our tests on 61 crystals, our DFT code and VASP agreed within 0.05 eV on a centre and 1 point on a share nine times in ten, but another choice of orbitals often changes a share by 10 to 60% of itself, and typically moves a centre by 0.1 eV, or by 0.3 for an early metal's d and 0.7 for a metal's p."}, "notes": ["Our DFT code projects the states on free atoms' orbitals, made orthogonal by Löwdin's method, and our own script averages over energy, so counts and shares are approximate.", "A shell's centre is the mean energy of the middle 80% of its filled states, over all its element's atoms, and its marks are the means around their 10% and 90% points. Its count includes its share of the bonds, so a formally empty shell has one too.", "What a shell has below the lowest energy that is counted, as in the 2s bands of N, O and F, is left out, so its count can be short.", "Energies are from the Fermi level, and states are counted down to −12 eV, or −17 for Hg 5d. A shell may have gaps between its marks, so its centre is a mean and needn't be a level. Weight in a distant band can pull a mark far out, and the centre too.", "Densities of states are of both spins, and are converged to about 5%, except beside narrow peaks and in dips. Those at the Fermi level are averaged over about 0.1 eV, so beside a steep edge they take in its tail.", "The rest of the states lies in shells that aren't named, such as most elements' outer s, or in no orbital, as between the atoms. Most metals' empty p shells aren't projected on, so their neighbours' counts and shares take in part of that weight.", "The empty d shell of Sr is projected on for the shares, and not for the counts.", "The d shell of Sr is wide enough to take in part of the neighbours' states, so its weight at the Fermi level can be too high.", "These states are calculated without spin–orbit coupling, which would split Hg 5d.", "The remaining notes are on the crystal's structure and ground state.", "Without a U, r²SCAN can turn an insulating oxide or halide with moments into a metal.", "r²SCAN can give a metal moments that are too large, or that the real one lacks, and can choose the wrong order."], "caution": "The crystal's structure or ground state is in some doubt; see the notes after the results.", "values": {"filled_shells": {"Hg 5d": {"electrons_per_atom": 9.7, "centre_eV": -4.63, "lower_mark_eV": -6.4, "upper_mark_eV": -1.6}, "F 2p": {"electrons_per_atom": 5.7, "centre_eV": -2.74, "lower_mark_eV": -5.6, "upper_mark_eV": -1.4}}, "states_at_the_fermi_level_per_eV_per_atom": 0.32, "mean_states_per_eV_per_atom_in_ranges_from_the_fermi_level": {"−1.5 to 0 eV": 0.44, "−0.3 to 0 eV": 0.33, "0 to 0.3 eV": 0.33, "0 to 1.5 eV": 0.078}, "shares_at_the_fermi_level_percent": {"F 2p": 63, "Hg 5d": 36, "the rest": 1}, "states_at_the_fermi_level_per_eV_per_atom_of_its_element": {"Sr 4d": 0.006, "Hg 5d": 0.48, "F 2p": 0.29}}, "structure": {"cell": {"a": 8.604}, "sites": [["Sr", "2a", 0, 0, 0], ["Hg", "8c", 0.25, 0.25, 0.25], ["F", "24g", 0, 0.1923, 0.2504]], "relaxed_in": "r²SCAN", "starting_structure": "a calculated one from the Alexandria database"}, "ground_state": {"method": "r²SCAN", "program": "our DFT code", "energy_above_hull_meV_per_atom": 55, "magnetic_order": "ferromagnetic", "kind_of_order_is_decided_in_this_method": false}, "notes_on_the_results": {"notes": ["Within 1.5 eV of the Fermi level the density of states, per eV and atom and averaged over about 0.1 eV, is highest (1.00) at the lower end of that range. Within 1.5 eV of the Fermi level it is lowest (0.000) at +1.35 eV.", "The remaining notes are on the crystal's structure and ground state.", "The magnetic order is undecided, since the lowest states are too close to rank with confidence.", "The ground state's Fermi level lies about 0.4 eV below a gap of about 1.9 eV, with 2 holes between them for every 17 atoms."]}, "run_times": {"this_property": ["Our DFT code, r²SCAN single point with density of states, 6 runs (17 atoms, 11×11×11 k-mesh for the density of states, spin-polarised): from 26 s (6×6×6 k-mesh) to 2.1 min (9×9×9 k-mesh) on 16 vCPUs, summing to 7.9 min.", "Of these, the runs added for the analysis of the shells (methods run: r²SCAN) used 75 vCPU-minutes.", "Of these, the runs added for the analysis of the Fermi level (methods run: r²SCAN) used 51 vCPU-minutes.", "A calculation may also rest on runs that weren't added for it."]}}